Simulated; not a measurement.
{"formula": "TaW", "space_group": "Fd-3m", "property": "Bader charges", "method": {"name": "r²SCAN, with Bader's analysis of the density", "program": "our DFT code", "known_error": "In our tests on over 100 crystals, our DFT code's and VASP's mean charges of an element differed by 0.01 e in the median, and by about 0.3 e at most, in perchlorates, where our DFT code's match a calculation with all the electrons."}, "notes": ["A Bader charge is not an oxidation state: in a salt it's usually smaller, and in an alloy it also counts how the atoms share the space.", "Our own script averages the atoms' charges, and gives any maximum of the density on a bond between two like atoms of a non-metal or metalloid to those atoms.", "Electrons between the atoms, as in an electride, count as an atom's unless the density has a maximum there.", "The values leave out spin–orbit coupling."], "structure": {"origin_choice": 2, "cell": {"a": 6.449}, "sites": [["Ta", "8a", 0.125, 0.125, 0.125], ["W", "8b", 0.375, 0.375, 0.375]], "relaxed_in": "r²SCAN", "starting_structure": "an ordered model of a disordered alloy, made by putting other elements into a structure from the Materials Project or the Crystallography Open Database and relaxing it with the learned potential PET-OMat"}, "values": {"mean_charges_e": {"Ta": 0.49, "W": -0.49}, "mean_basin_volumes_Å3": {"Ta": 15.3, "W": 18.2}}, "ground_state": {"method": "r²SCAN", "program": "our DFT code", "energy_above_hull_meV_per_atom": 39, "magnetic_order": "none"}, "notes_on_the_results": {"notes": ["The remaining notes are on the crystal's structure and ground state.", "The crystal lies 39 meV per atom above another structure of this formula, one from OQMD in space group Imma."]}, "run_times": {"this_property": ["Our DFT code, r²SCAN single point with Bader charges (4 atoms, 15×15×15 k-mesh): 14 s on 4 vCPUs (AMD EPYC)."]}}